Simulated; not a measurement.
{"formula": "CoZnGe", "space_group": "P4_2/mmc", "property": "orbital make-up of the electronic states", "method": {"name": "r²SCAN, with Löwdin's projections of the states", "program": "our DFT code", "known_error": "In our tests on 61 crystals, our DFT code and VASP agreed within 0.05 eV on a centre and 1 point on a share nine times in ten, but another choice of orbitals often changes a share by 10 to 60% of itself, and typically moves a centre by 0.1 eV, or by 0.3 for an early metal's d and 0.7 for a metal's p."}, "notes": ["Our DFT code projects the states on free atoms' orbitals, made orthogonal by Löwdin's method, and our own script averages over energy, so counts and shares are approximate.", "A shell's centre is the mean energy of the middle 80% of its filled states, over all its element's atoms, and its marks are the means around their 10% and 90% points. Its count includes its share of the bonds, so a formally empty shell has one too.", "In our tests against measurement (in arXiv:1505.05245 and arXiv:2007.11150), r²SCAN put the d states of Zn and Cd 1.6 to 3.2 eV too high.", "Energies are from the Fermi level, and states are counted down to −12 eV, or −17 for Zn 3d, Ge 4s and Ge 4p. A shell may have gaps between its marks, so its centre is a mean and needn't be a level. Weight in a distant band can pull a mark far out, and the centre too.", "Densities of states are of both spins, and are converged to about 5%, except beside narrow peaks and in dips. Those at the Fermi level are averaged over about 0.1 eV, so beside a steep edge they take in its tail.", "The rest of the states lies in shells that aren't named, such as most elements' outer s, or in no orbital, as between the atoms. Most metals' empty p shells aren't projected on, so their neighbours' counts and shares take in part of that weight.", "The remaining notes are on the crystal's structure and ground state.", "r²SCAN puts the magnetic metals Cr, Fe and Co too low in energy beside many of their compounds, so one that has been made can seem unstable, most of all where that element is among its competing phases."], "caution": "The crystal's structure or ground state is in some doubt; see the notes after the results.", "structure": {"cell": {"a": 4.046, "c": 5.254}, "sites": [["Co", "2e", 0, 0, 0.25], ["Zn", "2c", 0, 0.5, 0], ["Ge", "2d", 0, 0.5, 0.5]], "relaxed_in": "r²SCAN", "starting_structure": "a calculated one from the Alexandria database"}, "values": {"filled_shells": {"Co 3d": {"electrons_per_atom": 8.1, "centre_eV": -2.05, "lower_mark_eV": -4.1, "upper_mark_eV": -0.7}, "Zn 3d": {"electrons_per_atom": 9.9, "centre_eV": -7.77, "lower_mark_eV": -8.0, "upper_mark_eV": -7.2}, "Ge 4s": {"electrons_per_atom": 1.6, "centre_eV": -9.51, "lower_mark_eV": -11.4, "upper_mark_eV": -4.9}, "Ge 4p": {"electrons_per_atom": 3.3, "centre_eV": -4.11, "lower_mark_eV": -7.5, "upper_mark_eV": -1.3}}, "states_at_the_fermi_level_per_eV_per_atom": 0.53, "mean_states_per_eV_per_atom_in_ranges_from_the_fermi_level": {"−1.5 to 0 eV": 0.75, "−0.3 to 0 eV": 0.49, "0 to 0.3 eV": 0.59, "0 to 1.5 eV": 0.48}, "shares_at_the_fermi_level_percent": {"Co 3d": 59, "Ge 4p": 30, "Ge 4s": 3, "Zn 3d": 1, "the rest": 7}, "states_at_the_fermi_level_per_eV_per_atom_of_its_element": {"Co 3d": 0.93, "Zn 3d": 0.016, "Ge 4s": 0.049, "Ge 4p": 0.48}}, "ground_state": {"method": "r²SCAN", "program": "our DFT code", "energy_above_hull_meV_per_atom": 73, "magnetic_order": "ferromagnetic", "kind_of_order_is_decided_in_this_method": false}, "notes_on_the_results": {"notes": ["Within 1.5 eV of the Fermi level the density of states, per eV and atom and averaged over about 0.1 eV, is highest (1.21) at −1.25 eV. It stays above half of that from −1.53 to −0.68 eV, which reaches beyond those 1.5 eV. Within 1.5 eV of the Fermi level it is lowest (0.32) at the upper end of that range.", "The remaining notes are on the crystal's structure and ground state.", "Another structure of this formula, one built by analogy with a form of MgCoGe, in space group P4/nmm, lies 36 meV per atom below the crystal.", "The magnetic order is undecided, since the lowest states are too close to rank with confidence. DFT often gives a metal weak moments that the real one lacks, so this one's may not be real."]}, "run_times": {"this_property": ["Our DFT code, r²SCAN single point with density of states (6 atoms, 567 k-points, 3,328-point k-mesh for the density of states, spin-polarised): 25 s on 16 vCPUs (Intel Xeon)."]}}